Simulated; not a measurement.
{"material": "amorphous Hf₀.₉B₀.₁O₁.₉₅ on monolayer MoS₂", "family": "amorphous insulators on monolayer channels", "design": {"channel": "MoS2", "host": "Hf", "guest": "B", "share": 0.1, "nitrogen": 0}, "what": "one periodic stack of amorphous Hf₀.₉B₀.₁O₁.₉₅ and monolayer MoS₂, with two interfaces", "formula": "Hf34Mo12B4H8O78S24", "method": "A stack is periodic, with one perfect trigonal prismatic sheet of 12 formula units between the two faces of a film of the insulator. The film was melted and quenched alone by the learned potential PET-MAD, with every mass set to 25 u, and four hydrogens on each face, which extra anions balance (two H₂O in an oxide). Restraints kept it within 21 Å, the anions apart, and each hydrogen on an anion near its face. That potential, with D3's dispersion, laid the sheet on the film and set the stack's height. Then r²SCAN+rVV10 relaxed its atoms for up to about eight steps at Γ, and r²SCAN at one other k-point lined up the sheet and the film's middle by the potentials at their atoms. The insulator's edges are medians over 6 cells of the glass alone, which PET-MAD quenched and r²SCAN relaxed. They are from PBE0 with 1/ε∞ of exact exchange, in one snapshot of PET-MAD's zero-point and 300 K vibrations. The sheet is cut from the 2H crystal, as r²SCAN+rVV10 relaxes that. Its edges are the free sheet's in HSE06, each moved as spin–orbit coupling moves r²SCAN's. The code is our DFT code, but for the crystal, the spin–orbit shifts and the glass's ε∞, which are VASP's.", "check_against_measurements": {"summary": "This method failed its check, against 20 barriers for holes by photoemission on MoS₂ and WS₂ of one or more layers. A change of insulator was 1.31 eV off (root mean square), where 0.5 was allowed and predicting no change gives 1.28. The values were 1.0 eV off, and the worst, one each of TiO₂ and ZnO, 2.5 eV. Three changes of channel on silica were 0.95 eV off, against 0.57. Six conduction edges by internal photoemission were from 0.4 eV too low to 1.4 eV too high. These figures are from before hydrogen was tethered to the anions in the melt. The channel's gap, which the barrier for electrons subtracts, is unchecked, as are the density, the permittivity and the bonds.", "properties": {}}, "caveats": ["The barriers rest on the dipoles of the film's faces, which the potential and the assumed amount of hydrogen set, and the standard errors leave that out. The potential feels no long-range field, and nothing keeps a film unpolarised. So a stack's barriers are for the film's middle, between faces whose own can differ by 2 eV. An insulator that is grown on a sheet may meet it quite differently, and its screening of the sheet's gap isn't included.", "A stack has a gap if r²SCAN gives it over 0.3 eV at its one k-point. The others are averaged in, and the mean is unsound if they are the majority.", "By our own rule, a cell is partly crystallised if its cations' strongest Bragg peak is over half a perfect crystal's. Glassy ones have 0.15 to 0.4 of it, and some lie between.", "The hybrid's gaps of these glasses can miss those of real films by about 2 eV either way. Silica's is 9.9 eV against a measured 8.9 (Afanas'ev and Stesmans, 2000).", "The quick quench leaves defects in some films, such as molecules of water, or silicon with under four anions."], "against_photoemission": "This very pair wasn't compared. In the check's HfO₂ on multilayer MoS₂, the barrier for holes is 0.19 eV above the median of 2 series of measurements (whose values span 0.2 eV). This design may miss by another amount.", "this_stack": {"electron_barrier_ev": 2.092, "hole_barrier_ev": 2.089, "r2scan_gap_at_one_k_point_ev": 2.107}, "mean_of_all_stacks": {"electron_barrier_ev": 2.226, "hole_barrier_ev": 1.955, "percent_with_a_gap": 100.0}, "partly_crystallised": false, "strongest_bragg_peak_of_the_cations": 0.317, "closest_pair_across_without_hydrogen": {"atoms": "S–O", "angstrom": 2.93}, "hydrogens_on_no_anion": 0, "oxygens_with_two_or_more_hydrogens": 0, "quench_ps": 13.8, "structure_from_learned_potential": {"lattice_angstrom": [[11.0, 0.0, 0.0], [-5.5, 9.526, 0.0], [0.0, 0.0, 23.901]], "sites_fractional": [["Mo", 0.1768, 0.6617, 0.0614], ["S", 0.8442, 0.3305, 0.995], ["S", 0.8432, 0.3303, 0.1252], ["Mo", 0.3448, 0.9975, 0.06], ["S", 0.0129, 0.6636, 0.9965], ["S", 0.0088, 0.6613, 0.1258], ["Mo", 0.1775, 0.164, 0.0606], ["S", 0.8454, 0.8292, 0.9964], ["S", 0.8436, 0.8297, 0.1259], ["Mo", 0.3433, 0.4961, 0.0607], ["S", 0.0104, 0.1633, 0.9956], ["S", 0.0107, 0.1645, 0.126], ["Mo", 0.5111, 0.8295, 0.0597], ["S", 0.1776, 0.4968, 0.9958], ["S", 0.177, 0.496, 0.1262], ["Mo", 0.5098, 0.3299, 0.0603], ["S", 0.1767, 0.9963, 0.9956], ["S", 0.1791, 0.9977, 0.1249], ["Mo", 0.6764, 0.6626, 0.0606], ["S", 0.3435, 0.3302, 0.9954], ["S", 0.3439, 0.33, 0.1256], ["Mo", 0.8444, 0.9967, 0.0608], ["S", 0.5098, 0.6621, 0.9952], ["S", 0.5101, 0.6638, 0.1253], ["Mo", 0.6769, 0.1636, 0.0599], ["S", 0.3418, 0.828, 0.9962], ["S", 0.3463, 0.8316, 0.1245], ["Mo", 0.8433, 0.4965, 0.0601], ["S", 0.5106, 0.164, 0.9949], ["S", 0.5108, 0.1639, 0.1251], ["Mo", 0.0111, 0.829, 0.0612], ["S", 0.676, 0.4965, 0.9953], ["S", 0.6764, 0.4963, 0.1253], ["Mo", 0.011, 0.3305, 0.0605], ["S", 0.679, 0.9971, 0.9953], ["S", 0.6766, 0.997, 0.125], ["O", 0.2959, 0.4861, 0.7285], ["Hf", 0.906, 0.1896, 0.7637], ["Hf", 0.0538, 0.4603, 0.4277], ["O", 0.9259, 0.3916, 0.7694], ["O", 0.859, 0.6112, 0.7831], ["O", 0.2767, 0.756, 0.6152], ["O", 0.0463, 0.4741, 0.6147], ["O", 0.4559, 0.2551, 0.6346], ["O", 0.5025, 0.0383, 0.6299], ["O", 0.7443, 0.7643, 0.6679], ["Hf", 0.8967, 0.4409, 0.6902], ["O", 0.261, 0.7205, 0.3631], ["Hf", 0.2684, 0.1593, 0.5248], ["O", 0.9101, 0.4276, 0.3596], ["O", 0.1982, 0.3066, 0.4976], ["Hf", 0.6458, 0.8384, 0.7163], ["Hf", 0.5504, 0.0738, 0.4822], ["O", 0.0987, 0.6297, 0.6998], ["O", 0.9687, 0.0771, 0.7152], ["Hf", 0.4038, 0.5318, 0.8006], ["Hf", 0.7463, 0.6995, 0.5891], ["Hf", 0.381, 0.0813, 0.6796], ["O", 0.8844, 0.6202, 0.6555], ["O", 0.6994, 0.3942, 0.7223], ["Hf", 0.0611, 0.1949, 0.2858], ["O", 0.9632, 0.861, 0.6031], ["O", 0.3763, 0.319, 0.8196], ["Hf", 0.4338, 0.2007, 0.3681], ["O", 0.6799, 0.3386, 0.8444], ["Hf", 0.8296, 0.0678, 0.3776], ["Hf", 0.7869, 0.7076, 0.8458], ["Hf", 0.4951, 0.8562, 0.6023], ["O", 0.2426, 0.4504, 0.4067], ["O", 0.0256, 0.8212, 0.3302], ["O", 0.8173, 0.6403, 0.369], ["O", 0.0158, 0.7776, 0.4282], ["Hf", 0.1644, 0.943, 0.2758], ["O", 0.5954, 0.2195, 0.4188], ["O", 0.4526, 0.1589, 0.5253], ["Hf", 0.1168, 0.3467, 0.5682], ["O", 0.8879, 0.4864, 0.4563], ["O", 0.5262, 0.4784, 0.7409], ["O", 0.1663, 0.1832, 0.5933], ["Hf", 0.7316, 0.4313, 0.3991], ["O", 0.4327, 0.8263, 0.5141], ["Hf", 0.1519, 0.2215, 0.4162], ["O", 0.457, 0.7352, 0.6752], ["Hf", 0.0868, 0.7542, 0.6269], ["Hf", 0.0208, 0.8521, 0.5048], ["O", 0.8071, 0.1376, 0.8466], ["O", 0.2718, 0.2603, 0.3356], ["O", 0.1036, 0.0703, 0.243], ["O", 0.7577, 0.8568, 0.878], ["O", 0.1739, 0.9321, 0.6745], ["O", 0.529, 0.6842, 0.4467], ["B", 0.2955, 0.7944, 0.4132], ["B", 0.1138, 0.3998, 0.8478], ["O", 0.8544, 0.2377, 0.6857], ["O", 0.023, 0.6826, 0.547], ["Hf", 0.6432, 0.9275, 0.8434], ["Hf", 0.2445, 0.5922, 0.6689], ["O", 0.594, 0.4957, 0.4322], ["Hf", 0.3037, 0.5899, 0.3182], ["O", 0.6836, 0.9652, 0.6484], ["Hf", 0.8977, 0.4691, 0.544], ["O", 0.5831, 0.5532, 0.8545], ["O", 0.9295, 0.1868, 0.5808], ["Hf", 0.5505, 0.3123, 0.7842], ["Hf", 0.8814, 0.4762, 0.8396], ["Hf", 0.7383, 0.6031, 0.7145], ["O", 0.8583, 0.1362, 0.2998], ["O", 0.0181, 0.4267, 0.874], ["O", 0.2554, 0.4971, 0.8529], ["O", 0.7462, 0.7563, 0.7683], ["O", 0.4961, 0.9402, 0.8812], ["O", 0.7455, 0.5353, 0.5438], ["O", 0.8817, 0.6268, 0.8886], ["O", 0.4846, 0.5982, 0.3285], ["O", 0.318, 0.5757, 0.5194], ["Hf", 0.404, 0.4738, 0.4734], ["Hf", 0.0727, 0.0471, 0.6569], ["O", 0.377, 0.9322, 0.4246], ["O", 0.2328, 0.687, 0.4574], ["O", 0.3417, 0.0497, 0.3145], ["O", 0.3468, 0.6971, 0.2487], ["O", 0.0991, 0.0509, 0.4696], ["O", 0.7631, 0.8653, 0.3949], ["B", 0.9585, 0.7514, 0.3766], ["O", 0.4404, 0.3855, 0.5383], ["O", 0.0377, 0.4209, 0.508], ["O", 0.7058, 0.008, 0.7642], ["O", 0.8195, 0.8185, 0.5094], ["O", 0.5964, 0.5147, 0.6333], ["Hf", 0.5906, 0.3435, 0.5703], ["O", 0.0211, 0.0833, 0.3581], ["O", 0.6803, 0.0209, 0.4385], ["O", 0.0764, 0.2833, 0.815], ["Hf", 0.3948, 0.3938, 0.6696], ["O", 0.5134, 0.7452, 0.7934], ["O", 0.1971, 0.9597, 0.5496], ["O", 0.9728, 0.2471, 0.4185], ["O", 0.5976, 0.7476, 0.5664], ["B", 0.3263, 0.6945, 0.4991], ["O", 0.7685, 0.3585, 0.6174], ["O", 0.2627, 0.1928, 0.6973], ["O", 0.4607, 0.1229, 0.7543], ["O", 0.349, 0.2537, 0.4365], ["O", 0.1873, 0.8206, 0.2251], ["O", 0.1542, 0.4046, 0.2906], ["O", 0.7119, 0.2617, 0.5274], ["O", 0.2799, 0.4532, 0.6234], ["O", 0.6499, 0.0069, 0.5441], ["Hf", 0.6633, 0.8568, 0.4907], ["Hf", 0.6408, 0.6615, 0.3814], ["Hf", 0.7517, 0.1562, 0.61], ["O", 0.5896, 0.363, 0.3346], ["H", 0.2439, 0.7759, 0.2308], ["H", 0.3354, 0.3593, 0.3288], ["H", 0.9126, 0.3897, 0.3236], ["H", 0.397, 0.6936, 0.2163], ["H", 0.8663, 0.19, 0.8775], ["H", 0.5582, 0.49, 0.8859], ["H", 0.2786, 0.247, 0.8186], ["H", 0.4158, 0.8933, 0.9052]]}, "structure_after_r2scan": {"lattice_angstrom": [[11.0, 0.0, 0.0], [-5.5, 9.526, 0.0], [0.0, 0.0, 23.901]], "sites_fractional": [["Mo", 0.1828, 0.6545, 0.0621], ["S", 0.8495, 0.3222, 0.9954], ["S", 0.8496, 0.3222, 0.1262], ["Mo", 0.3505, 0.9896, 0.0611], ["S", 0.0186, 0.6558, 0.9964], ["S", 0.0151, 0.6532, 0.127], ["Mo", 0.1831, 0.1559, 0.0612], ["S", 0.8518, 0.8217, 0.9967], ["S", 0.8503, 0.822, 0.1271], ["Mo", 0.3497, 0.4888, 0.0614], ["S", 0.0165, 0.1555, 0.9956], ["S", 0.0167, 0.1569, 0.1266], ["Mo", 0.5179, 0.8227, 0.0605], ["S", 0.1836, 0.4893, 0.996], ["S", 0.1826, 0.4875, 0.1271], ["Mo", 0.5162, 0.3219, 0.0614], ["S", 0.1828, 0.9884, 0.9959], ["S", 0.1847, 0.9901, 0.1261], ["Mo", 0.6836, 0.6555, 0.0614], ["S", 0.3499, 0.3226, 0.9958], ["S", 0.3495, 0.322, 0.1268], ["Mo", 0.8506, 0.9889, 0.0614], ["S", 0.5168, 0.655, 0.9956], ["S", 0.5166, 0.6562, 0.1265], ["Mo", 0.6831, 0.1554, 0.0609], ["S", 0.348, 0.8206, 0.9966], ["S", 0.3523, 0.8234, 0.1256], ["Mo", 0.8499, 0.489, 0.0607], ["S", 0.5166, 0.1561, 0.9955], ["S", 0.5169, 0.1555, 0.1266], ["Mo", 0.0175, 0.8213, 0.0619], ["S", 0.6821, 0.4885, 0.9958], ["S", 0.6835, 0.4887, 0.1265], ["Mo", 0.0165, 0.3226, 0.0609], ["S", 0.6853, 0.9895, 0.9956], ["S", 0.6834, 0.989, 0.1263], ["O", 0.2989, 0.4922, 0.728], ["Hf", 0.9048, 0.1926, 0.7635], ["Hf", 0.0502, 0.4637, 0.4271], ["O", 0.924, 0.3943, 0.7691], ["O", 0.8579, 0.6136, 0.783], ["O", 0.2751, 0.7589, 0.6147], ["O", 0.044, 0.4783, 0.6134], ["O", 0.455, 0.2584, 0.6352], ["O", 0.5013, 0.0422, 0.629], ["O", 0.7397, 0.7653, 0.6673], ["Hf", 0.8945, 0.4438, 0.6902], ["O", 0.2568, 0.7201, 0.3641], ["Hf", 0.2652, 0.162, 0.5248], ["O", 0.9076, 0.4337, 0.3586], ["O", 0.1955, 0.3093, 0.497], ["Hf", 0.6451, 0.8426, 0.7162], ["Hf", 0.5485, 0.076, 0.4826], ["O", 0.0965, 0.6311, 0.6989], ["O", 0.9658, 0.0776, 0.7149], ["Hf", 0.4055, 0.5367, 0.8006], ["Hf", 0.7443, 0.7013, 0.5889], ["Hf", 0.3782, 0.0832, 0.6786], ["O", 0.8829, 0.6245, 0.6553], ["O", 0.6987, 0.398, 0.722], ["Hf", 0.0577, 0.1928, 0.2852], ["O", 0.9595, 0.8643, 0.6023], ["O", 0.3772, 0.324, 0.8201], ["Hf", 0.4298, 0.1998, 0.3686], ["O", 0.6772, 0.3402, 0.8434], ["Hf", 0.8268, 0.0708, 0.3767], ["Hf", 0.7895, 0.7126, 0.8454], ["Hf", 0.4932, 0.8587, 0.6021], ["O", 0.2406, 0.4547, 0.4067], ["O", 0.0262, 0.8206, 0.3301], ["O", 0.8148, 0.643, 0.369], ["O", 0.0139, 0.7779, 0.4284], ["Hf", 0.1641, 0.941, 0.2752], ["O", 0.5926, 0.2221, 0.4193], ["O", 0.4493, 0.161, 0.5247], ["Hf", 0.1149, 0.3507, 0.5673], ["O", 0.8823, 0.4854, 0.4563], ["O", 0.5245, 0.4796, 0.7407], ["O", 0.1637, 0.187, 0.5929], ["Hf", 0.7281, 0.4327, 0.3985], ["O", 0.4309, 0.8293, 0.5138], ["Hf", 0.1489, 0.2242, 0.416], ["O", 0.4558, 0.7395, 0.675], ["Hf", 0.0856, 0.7571, 0.6261], ["Hf", 0.0184, 0.8552, 0.5045], ["O", 0.8084, 0.1407, 0.847], ["O", 0.2674, 0.2588, 0.3352], ["O", 0.1012, 0.0676, 0.2433], ["O", 0.7587, 0.86, 0.878], ["O", 0.1714, 0.9345, 0.6737], ["O", 0.5279, 0.6871, 0.4469], ["B", 0.2906, 0.7964, 0.4138], ["B", 0.1137, 0.4038, 0.8469], ["O", 0.8561, 0.2424, 0.685], ["O", 0.0193, 0.685, 0.5465], ["Hf", 0.6447, 0.9307, 0.8436], ["Hf", 0.2437, 0.5954, 0.6685], ["O", 0.5916, 0.4987, 0.4322], ["Hf", 0.2992, 0.5866, 0.3205], ["O", 0.6815, 0.9685, 0.6484], ["Hf", 0.8952, 0.471, 0.5438], ["O", 0.5846, 0.559, 0.8534], ["O", 0.9273, 0.1917, 0.5796], ["Hf", 0.5488, 0.3143, 0.7832], ["Hf", 0.879, 0.4779, 0.8396], ["Hf", 0.7364, 0.6065, 0.7144], ["O", 0.8553, 0.1344, 0.2987], ["O", 0.0174, 0.4297, 0.8734], ["O", 0.2554, 0.5011, 0.852], ["O", 0.7463, 0.7602, 0.7678], ["O", 0.4962, 0.9401, 0.882], ["O", 0.7419, 0.536, 0.5437], ["O", 0.8791, 0.6277, 0.8889], ["O", 0.4816, 0.5981, 0.3293], ["O", 0.3159, 0.5787, 0.5195], ["Hf", 0.4029, 0.4766, 0.4734], ["Hf", 0.0711, 0.05, 0.6563], ["O", 0.371, 0.9349, 0.4246], ["O", 0.2285, 0.6897, 0.4583], ["O", 0.3396, 0.0501, 0.3142], ["O", 0.3426, 0.6932, 0.2502], ["O", 0.0969, 0.0533, 0.4693], ["O", 0.7611, 0.8684, 0.3945], ["B", 0.9567, 0.7521, 0.3765], ["O", 0.4365, 0.3871, 0.5386], ["O", 0.0361, 0.4248, 0.5071], ["O", 0.7057, 0.0121, 0.7643], ["O", 0.8168, 0.8189, 0.5085], ["O", 0.5933, 0.5167, 0.633], ["Hf", 0.5877, 0.3448, 0.5704], ["O", 0.0174, 0.0847, 0.3586], ["O", 0.6785, 0.0244, 0.4384], ["O", 0.0763, 0.2876, 0.8139], ["Hf", 0.3927, 0.397, 0.6694], ["O", 0.5151, 0.7502, 0.793], ["O", 0.194, 0.9626, 0.5506], ["O", 0.9704, 0.2511, 0.4175], ["O", 0.597, 0.7516, 0.5662], ["B", 0.3232, 0.6972, 0.4994], ["O", 0.7654, 0.3603, 0.6174], ["O", 0.2598, 0.1952, 0.6964], ["O", 0.4592, 0.1258, 0.7528], ["O", 0.3463, 0.2566, 0.4364], ["O", 0.1901, 0.8198, 0.2248], ["O", 0.1506, 0.4021, 0.292], ["O", 0.7091, 0.2631, 0.5276], ["O", 0.2762, 0.4553, 0.6233], ["O", 0.6489, 0.0098, 0.544], ["Hf", 0.6622, 0.8601, 0.4907], ["Hf", 0.6392, 0.6648, 0.3816], ["Hf", 0.7495, 0.1583, 0.6103], ["O", 0.5836, 0.3625, 0.335], ["H", 0.2455, 0.7735, 0.2309], ["H", 0.3337, 0.3562, 0.3263], ["H", 0.9139, 0.4027, 0.3215], ["H", 0.3972, 0.693, 0.2188], ["H", 0.8685, 0.1938, 0.8777], ["H", 0.5593, 0.4875, 0.8819], ["H", 0.279, 0.2528, 0.82], ["H", 0.4145, 0.8928, 0.9052]]}, "definitions": "The barrier for holes is the channel's valence edge less the insulator's, and that for electrons is the insulator's conduction edge less the channel's. By our own rule, the glass's valence edge passes over one filled level for every 20 anions, which in oxides usually puts it 0.2 to 0.7 eV under the highest, and with nitrogen can put it further. Its conduction edge passes over up to as many empty levels that are spread over fewer than ten atoms.", "run_times": ["r²SCAN and HSE06 on the channel in our DFT code, 2 runs (3 to 12 atoms): 8 to 30 s each on 16 vCPUs (AMD EPYC, Intel Xeon).", "melt, quench and vibrations of the glass with PET-MAD, 6 runs (103 atoms): 1,745 to 2,161 s each on 4 vCPUs (AMD EPYC).", "r²SCAN relaxation of the glass in our DFT code, 6 runs (103 atoms): 133 to 695 s each on 16 vCPUs (AMD EPYC, Intel Xeon).", "levels of the glass in our DFT code, once with HSE06 and twice with dielectric-dependent PBE0, 6 runs (103 atoms): 471 to 980 s each on 16 vCPUs (AMD EPYC).", "melt and quench of the film with PET-MAD, 16 runs (124 atoms): 748 to 2,413 s each on 4 vCPUs (AMD EPYC, Intel Xeon).", "relaxation of the sheet on the film with PET-MAD and D3, 16 runs (160 atoms): 231 to 644 s each on 4 vCPUs (AMD EPYC, Intel Xeon).", "r²SCAN+rVV10 relaxation of the stack in our DFT code, 15 runs (160 atoms): 90 to 228 s each on 16 vCPUs (AMD EPYC, Intel Xeon).", "r²SCAN+rVV10 relaxation of the stack in our DFT code, with no result as it stopped with an error, 2 runs: 203 s each on 16 vCPUs (Intel Xeon)."]}